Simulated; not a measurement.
{"formula": "Li2PaNpN4", "space_group": "I-4m2", "property": "band gap", "method": {"name": "HSE06, without phonons or spin–orbit coupling", "program": "dft", "known_error": "We have no test on such magnets, and in our tests on four magnetic dioxides of actinides HSE06 missed the measured gap by 0.3 eV on average."}, "notes": ["Whether the gap is direct is judged in the zone of the magnetic cell, which is twice as large as the crystal's primitive cell and folds its bands.", "HSE06 with spin–orbit coupling isn't set up here for magnets.", "The remaining notes are on the crystal's structure and ground state.", "Few compounds of Pa have been made, so a missing competing phase is likelier than usual.", "A partly filled 5f shell has several states in r²SCAN, and a calculation can end in one that is up to 0.1 eV per atom above the lowest, with another gap and another ranking of the magnetic orders.", "The ground state's moments on neptunium are the spins alone, without the orbital moments that spin–orbit coupling brings. The real moments on neptunium, and their order, may be quite different, or they may vanish.", "r²SCAN puts the filled 5f levels of neptunium too high and the empty ones too low, so the real gap may be much wider than r²SCAN's.", "The ground state's two gaps alone don't show whether spin–orbit coupling has inverted the bands.", "r²SCAN can choose the wrong magnetic order, or give one to a crystal that really has none."], "values": {"band_gap_eV": 2.13, "gap_type": "direct", "least_direct_gap_eV": 2.13, "band_gap_with_spin_orbit_eV": null}, "structure": {"cell": {"a": 4.35, "c": 11.398}, "sites": [["Li", "2a", 0, 0, 0], ["Li", "2c", 0, 0.5, 0.25], ["Pa", "2b", 0, 0, 0.5], ["Np", "2d", 0, 0.5, 0.75], ["N", "4e", 0, 0, 0.2865], ["N", "4f", 0, 0.5, 0.5439]], "relaxed_in": "r²SCAN", "starting_structure": "a calculated one from the Alexandria database"}, "ground_state": {"method": "r²SCAN", "program": "dft", "energy_above_hull_meV_per_atom": 18, "band_gap_eV": 0.76, "band_gap_with_spin_orbit_eV": 0.46, "magnetic_order": "antiferromagnetic"}, "notes_on_the_results": {"notes": ["Spin–orbit coupling, which is left out, splits the 5f bands of protactinium and neptunium, and may change this gap markedly."]}, "run_times": {"this_property": ["HSE06 single point with band energies, 2 runs (16 atoms, 36 k-points, bands at 4 k-points, spin-polarised): 4.0 to 7.2 min each on 16 vCPUs (Intel Xeon).", "PBEsol+U single point, 2 runs (16 atoms, 3×3×3 k-mesh, spin-polarised): 25 to 28 s each on 4 vCPUs (Intel Xeon).", "PBEsol+U search for the lowest filling of the orbitals (16 atoms, 3×3×3 k-mesh, spin-polarised, light settings): 62 s on 4 vCPUs (Intel Xeon).", "Together these used 3.1 vCPU-hours."]}}